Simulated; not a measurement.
{"formula": "Sr2AlSi2", "space_group": "C2/m", "property": "orbital make-up of the electronic states", "method": {"name": "r²SCAN, with Löwdin's projections of the states", "program": "our DFT code", "known_error": "In our tests on 61 crystals, our DFT code and VASP agreed within 0.05 eV on a centre and 1 point on a share nine times in ten, but another choice of orbitals often changes a share by 10 to 60% of itself, and typically moves a centre by 0.1 eV, or by 0.3 for an early metal's d and 0.7 for a metal's p."}, "notes": ["Our DFT code projects the states on free atoms' orbitals, made orthogonal by Löwdin's method, and our own script averages over energy, so counts and shares are approximate.", "A shell's centre is the mean energy of the middle 80% of its filled states, over all its element's atoms, and its marks are the means around their 10% and 90% points. Its count includes its share of the bonds, so a formally empty shell has one too.", "Energies are from the Fermi level, and states are counted down to −17 eV. A shell may have gaps between its marks, so its centre is a mean and needn't be a level. Weight in a distant band can pull a mark far out, and the centre too.", "Densities of states are of both spins, and are converged to about 5%, except beside narrow peaks and in dips. Those at the Fermi level are averaged over about 0.1 eV, so beside a steep edge they take in its tail.", "The rest of the states lies in shells that aren't named, such as most elements' outer s, or in no orbital, as between the atoms. Most metals' empty p shells aren't projected on, so their neighbours' counts and shares take in part of that weight.", "The empty d shell of Sr is projected on for the shares, and not for the counts.", "The d shell of Sr is wide enough to take in part of the neighbours' states, so its weight at the Fermi level can be too high."], "structure": {"cell": {"a": 11.838, "b": 4.469, "c": 10.885, "beta": 114.43}, "sites": [["Sr", "4i", 0.111, 0, 0.4109], ["Sr", "4i", 0.2809, 0, 0.8459], ["Al", "4i", 0.4472, 0, 0.1868], ["Si", "4i", 0.0362, 0, 0.915], ["Si", "4i", 0.4021, 0, 0.3909]], "relaxed_in": "r²SCAN", "starting_structure": "a calculated one from the Alexandria database"}, "values": {"filled_shells": {"Al 3p": {"electrons_per_atom": 2.6, "centre_eV": -2.75, "lower_mark_eV": -7.8, "upper_mark_eV": -0.4}, "Si 3p": {"electrons_per_atom": 3.5, "centre_eV": -2.58, "lower_mark_eV": -5.7, "upper_mark_eV": -0.9}}, "states_at_the_fermi_level_per_eV_per_atom": 0.39, "mean_states_per_eV_per_atom_in_ranges_from_the_fermi_level": {"−1.5 to 0 eV": 0.43, "−0.3 to 0 eV": 0.38, "0 to 0.3 eV": 0.44, "0 to 1.5 eV": 0.43}, "shares_at_the_fermi_level_percent": {"Sr 4d": 42, "Si 3p": 29, "Al 3p": 16, "the rest": 13}, "states_at_the_fermi_level_per_eV_per_atom_of_its_element": {"Sr 4d": 0.41, "Al 3p": 0.32, "Si 3p": 0.28}}, "ground_state": {"method": "r²SCAN", "program": "our DFT code", "energy_above_hull_meV_per_atom": 75, "magnetic_order": "none"}, "notes_on_the_results": {"notes": ["Within 1.5 eV of the Fermi level the density of states, per eV and atom and averaged over about 0.1 eV, is highest (0.66) at the lower end of that range. Within 1.5 eV of the Fermi level it is lowest (0.21) at −0.80 eV."]}, "run_times": {"this_property": ["Our DFT code, r²SCAN single point with density of states, 2 runs (10 atoms, 9×9×9 k-mesh, 16×16×16 k-mesh for the density of states): 83 to 92 s each on 16 vCPUs (AMD EPYC).", "Of these, the runs added for the analysis of the shells (methods run: r²SCAN) used 22 vCPU-minutes.", "Of these, the runs added for the analysis of the Fermi level (methods run: r²SCAN) used 25 vCPU-minutes.", "A calculation may also rest on runs that weren't added for it."]}}